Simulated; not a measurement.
{"formula": "Ce2Ni2Sn", "space_group": "Immm", "property": "magnetic moments under pressure", "method": {"name": "r²SCAN, from cells of slightly less and more volume with the shape and atoms relaxed, at 0 K", "program": "dft", "known_error": "In our tests of r²SCAN on three strongly magnetic metals, the net moment's fall with pressure was within 12% of the measured one in two of them, but three times too small in YFe₂, and in 29 crystals whose d ln m/d ln V was 1 or more, another meta-GGA found no magnetic order in half, and typically differed by a factor of two in the rest."}, "notes": ["The values leave out spin–orbit coupling.", "The remaining notes are on the crystal's structure and ground state.", "A real form can lie above another if it is made at high pressure or temperature. DFT can also misrank two forms, as r²SCAN puts rutile above anatase, and hcp Co above bcc.", "r²SCAN leaves the 4f electron of trivalent Ce at the Fermi level, which can make an insulator a metal. A partly filled 4f shell has several states in r²SCAN, and a calculation can end in one that is up to 0.1 eV per atom above the lowest.", "r²SCAN can give a metal moments that are too large, or that the real one lacks, and can choose the wrong order."], "caution": "The crystal's structure or ground state is in some doubt; see the notes after the results.", "structure": {"cell": {"a": 4.349, "b": 5.735, "c": 8.469}, "sites": [["Ce", "4i", 0, 0, 0.3], ["Ni", "4g", 0, 0.2863, 0], ["Sn", "2b", 0, 0.5, 0.5]], "relaxed_in": "r²SCAN", "starting_structure": "a calculated one from the Materials Project"}, "values": {"log_moment_slope_with_log_volume": 1.39, "hydrostatic_bulk_modulus_GPa": 72.6}, "ground_state": {"method": "r²SCAN", "program": "dft", "energy_above_hull_meV_per_atom": 53, "magnetic_order": "ferromagnetic"}, "notes_on_the_results": {"notes": ["With 2% less and more volume (steps of 0.02 in ln V), and the shape and atoms relaxed, in the same magnetic order, the pressure changes by +1.51 and −1.39 GPa, which is a bulk modulus of 72.6 GPa. Each 1% of volume changes a by 0.14%, b by 0.33% and c by 0.53%.", "The integral of the spin density's size, which is 0.56 μB per atom, changes by −2.79% when squeezed and by +2.76% when stretched, so d ln m/d ln V is 1.39. The net moment changes by −0.033 and +0.032 μB per formula unit.", "The remaining notes are on the crystal's structure and ground state.", "Another structure of this formula, one built by analogy with a form of Pu₂Ni₂Sn, in space group P4/mbm, lies 27 meV per atom below the crystal."]}, "run_times": {"this_property": ["r²SCAN relaxation in a fixed cell, 6 runs (5 atoms, 864 k-points, spin-polarised): from 56 s (2 steps) to 2.0 min (4 steps) on 16 vCPUs (AMD EPYC), summing to 10 min."]}}